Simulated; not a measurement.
{"material": "amorphous SiO₂/largely crystalline HfO₂ with an oxide layer of Be, at 10.9×10¹⁴ cations/cm²", "family": "thinner and thicker dipole layers between amorphous silica and largely crystalline hafnia", "design": {"dopant": "Be", "codopant": null, "share": 50, "cations": 12}, "added_cations_1e14_per_cm2": {"Be": 10.88}, "method": "Learned potentials made this structure. NEP89 quenched the two films, and PET-MAD relaxed them, and then, with every mass set to 25 u, melted the middle of the stack at 5000 K, held it at 3200 K for 4.5 ps, cooled it to 1400 K in 9 ps and then to 100 K, and relaxed it. r²SCAN at 500 eV (PAW, Γ point, dipole correction) then relaxed it for up to 12 steps, towards 0.12 eV/Å. Atoms tagged 0 stayed where the potentials put them, and those tagged 2 moved as one body. The undoped stacks' and crystalline oxides' values were calculated beforehand in the DFT code, with the same PAW files. A threshold shift is the vacuum step of a blank, which is the same stack with a layer of HfO₂, less this stack's. The blank's layer has as many cations as this one. What HSE06 adds to the blank is taken from a blank with eight. No cell was tested for whether bonds still join the silica to the hafnia.", "check_against_measurements": "At this dose the method failed its check. With La, Al and Y, mean shifts from the blank were 0.37 V off, where predicting no shift gives 0.29, though the three came out in the measured order. From the stack with no layer, which wasn't the check's zero, they were 0.20 V off. The measured values were interpolated or scaled from other doses, and the other elements and quantities are unchecked at this one. No measured shift was compared for Be.", "limits": "There is no silicon channel, gate metal or fixed charge, and the layer was put at the interface by hand. The potentials have no explicit long-range electrostatics. PET-MAD's energies favour large dipoles more than r²SCAN's do, so it probably exaggerates differences between layers. The slab's free faces can set its gap. The melt's height is fixed by an assumed volume for each oxide, which the added thickness mostly repeats.", "note": "This is one small glass. Its step scatters from glass to glass by 0.6 to 1.2 V, depending on the layer, so only the mean of many is a prediction. A state's shares are as the DFT code divides it among the atoms, and another division would give other shares.", "zero_of_the_shifts": "The blank only adds HfO₂ to HfO₂, which should shift nothing, yet its vacuum step lies 0.41 ± 0.05 V from that of the stack with no layer, for an unknown cause. So the zero of these shifts is unsure by about that much, and those from the blank were mostly more negative than the measured ones. This layer's mean shift is negative from the blank and positive from the stack with no layer, so the calculation doesn't show which way it moves a threshold.", "threshold_shift_of_all_cells_V": {"mean": -0.054, "standard_error": 0.084, "cells": 128, "mean_from_the_stack_with_no_layer": 0.356}, "r2SCAN": {"vacuum_step_hafnia_less_silica_eV": -1.61, "slab_gap_eV": 4.192, "highest_filled_state_shares": {"O": 0.94, "Si": 0.01, "Hf": 0.03, "Be": 0.02}, "lowest_empty_state_shares": {"O": 0.39, "Si": 0.0, "Hf": 0.61, "Be": 0.0}, "threshold_shift_V": 0.866, "largest_force_left_eV_per_angstrom": 0.07, "dopants": {"Be": {"effective_coordination_number": 3.21, "oxygen_bond_angstrom": 1.591, "share_of_its_oxygens_on_Si": 0.32, "share_of_its_oxygens_on_Hf": 0.68}}, "Si_O_Si_bridges": 43, "oxygens_on_one_Si": 10, "O_O_bonds": 0}, "structure_from_the_learned_potentials": {"cell_angstrom": [10.5, 10.5, 28.0], "elements": "O O O Si O Si O Si O O O Si Si O Si O Si O O Si O O O Si Si O O O Si Si O Si O Si O Si O Si O Si O O Si O Si O O O O Si O O O O O O O O O O Si O Si O Si O O O O O Si O Hf Hf O Hf O O O O O O Hf O Hf Hf O Hf O Hf O O O O O Hf Hf Hf O O Hf O Hf O O O O Hf Hf O O O Hf O O O Hf O O Hf O O O Hf O O O O O O Hf O Hf O O O Hf O O Hf O O Hf O Be Be O O O Be O Be O O O Be Be Be O O Be O O Be Be O Be Be", "tags": "111010011010001111101001000000111001010101100100101101010011110010001110222112122122121111221112111212121121212122121122212221212111212212121221111111111111111111111111", "positions_angstrom": [[2.64, 5.751, 9.863], [4.43, 2.259, 11.584], [4.394, 0.425, 9.711], [3.048, 6.274, 8.429], [6.027, 6.102, 10.03], [3.704, 4.766, 5.964], [3.866, 1.414, 7.475], [4.756, 0.707, 11.247], [9.701, 6.23, 13.78], [5.513, 8.206, 5.35], [8.057, 6.009, 11.965], [8.765, 9.824, 6.282], [5.03, 0.634, 8.291], [2.208, 0.648, 5.526], [2.527, 9.236, 11.652], [9.527, 0.279, 11.847], [5.669, 7.319, 8.99], [8.061, 8.707, 11.38], [8.426, 1.585, 9.842], [8.962, 6.721, 6.473], [7.623, 4.528, 14.3], [8.94, 5.704, 7.753], [10.147, 10.12, 5.438], [2.356, 6.084, 11.385], [7.987, 1.631, 8.269], [7.657, 6.452, 5.503], [0.04, 3.918, 8.91], [5.44, 9.821, 7.4], [5.764, 9.775, 5.793], [8.961, 4.293, 8.55], [3.825, 10.136, 12.008], [6.497, 9.024, 11.314], [0.8, 1.315, 9.171], [3.611, 1.467, 5.874], [2.461, 5.691, 5.361], [8.114, 5.942, 13.601], [8.666, 0.412, 7.472], [8.993, 1.757, 11.373], [1.766, 6.825, 7.608], [0.866, 10.19, 9.113], [6.324, 6.992, 7.547], [8.054, 4.461, 9.873], [3.063, 3.153, 11.744], [6.371, 1.542, 8.342], [6.106, 6.777, 5.941], [10.458, 8.181, 12.043], [8.414, 3.063, 7.62], [5.112, 5.533, 5.538], [1.987, 9.631, 10.173], [1.471, 6.856, 5.999], [6.098, 8.657, 9.778], [10.025, 9.438, 9.68], [4.819, 0.511, 5.198], [0.883, 5.742, 11.812], [8.879, 8.308, 6.878], [3.292, 4.828, 12.181], [3.632, 4.993, 7.585], [3.628, 3.132, 5.552], [1.644, 9.8, 12.917], [10.319, 2.688, 11.217], [9.543, 9.28, 11.23], [6.255, 0.144, 11.52], [1.202, 9.896, 5.944], [1.726, 8.403, 5.464], [7.043, 5.186, 10.919], [1.096, 9.805, 7.548], [4.09, 7.516, 8.628], [7.354, 10.024, 5.465], [6.314, 4.23, 11.961], [2.241, 3.161, 10.351], [0.724, 2.786, 9.885], [10.402, 6.494, 5.732], [4.096, 9.395, 22.368], [9.352, 9.39, 22.38], [5.242, 0.642, 22.802], [0.628, 7.836, 17.311], [1.675, 4.123, 19.165], [0.316, 2.39, 20.984], [7.606, 5.509, 17.099], [5.568, 5.894, 20.983], [5.238, 4.145, 22.798], [0.127, 5.725, 17.723], [4.092, 5.891, 22.368], [8.098, 2.39, 20.798], [5.441, 7.707, 14.334], [1.433, 0.642, 21.266], [6.5, 3.998, 19.156], [1.457, 2.876, 14.919], [9.47, 7.928, 18.641], [5.732, 6.106, 17.998], [0.319, 9.392, 20.985], [8.093, 5.894, 20.797], [1.811, 9.555, 17.377], [9.617, 1.796, 17.83], [4.25, 4.661, 18.222], [1.428, 7.641, 21.262], [3.24, 0.796, 16.696], [4.654, 2.413, 18.89], [7.026, 7.316, 19.088], [2.802, 0.647, 22.741], [8.18, 9.283, 15.48], [10.495, 7.636, 22.796], [2.653, 5.818, 18.599], [5.238, 7.642, 22.799], [2.154, 4.791, 14.716], [3.393, 0.749, 18.885], [8.056, 0.642, 22.759], [8.822, 5.958, 18.696], [4.093, 2.391, 22.37], [1.896, 2.448, 16.886], [2.841, 5.888, 20.779], [6.385, 1.196, 19.089], [1.429, 4.14, 21.263], [2.847, 9.403, 20.781], [5.545, 7.294, 16.428], [5.573, 9.395, 20.989], [7.862, 2.505, 18.597], [4.237, 7.287, 18.817], [2.798, 4.143, 22.737], [9.35, 2.388, 22.38], [0.313, 5.889, 20.98], [9.245, 4.021, 19.044], [8.053, 7.643, 22.754], [6.684, 4.143, 21.28], [10.495, 4.139, 22.798], [4.684, 2.098, 17.008], [2.846, 2.39, 20.78], [2.318, 6.68, 16.781], [2.799, 7.644, 22.731], [4.479, 9.643, 17.158], [3.287, 9.108, 18.714], [6.161, 9.404, 15.103], [9.347, 5.888, 22.379], [7.381, 9.237, 17.345], [8.052, 4.141, 22.754], [8.102, 9.4, 20.798], [0.295, 3.473, 17.79], [10.499, 0.639, 22.801], [10.183, 3.339, 15.821], [6.688, 0.643, 21.283], [1.687, 7.658, 19.159], [5.572, 2.392, 20.99], [6.683, 7.643, 21.28], [1.171, 7.626, 14.679], [7.999, 8.518, 18.563], [7.695, 4.34, 15.983], [9.76, 9.419, 14.15], [2.807, 7.62, 11.729], [2.261, 2.506, 12.948], [1.82, 0.783, 13.555], [7.368, 7.164, 14.339], [2.322, 6.543, 15.187], [8.732, 0.724, 15.446], [8.085, 2.347, 12.536], [9.498, 7.773, 16.072], [10.339, 6.643, 12.35], [9.77, 0.468, 14.299], [3.226, 5.251, 13.753], [7.699, 2.95, 16.608], [0.423, 1.368, 14.054], [0.59, 8.802, 13.56], [2.749, 1.012, 14.829], [5.703, 8.161, 12.412], [10.228, 7.176, 14.861], [7.245, 3.504, 12.944], [3.754, 6.588, 14.286], [9.022, 2.084, 16.226], [5.835, 8.994, 16.725]]}, "structure_after_r2SCAN": {"cell_angstrom": [10.5, 10.5, 28.0], "elements": "O O O Si O Si O Si O O O Si Si O Si O Si O O Si O O O Si Si O O O Si Si O Si O Si O Si O Si O Si O O Si O Si O O O O Si O O O O O O O O O O Si O Si O Si O O O O O Si O Hf Hf O Hf O O O O O O Hf O Hf Hf O Hf O Hf O O O O O Hf Hf Hf O O Hf O Hf O O O O Hf Hf O O O Hf O O O Hf O O Hf O O O Hf O O O O O O Hf O Hf O O O Hf O O Hf O O Hf O Be Be O O O Be O Be O O O Be Be Be O O Be O O Be Be O Be Be", "tags": "111010011010001111101001000000111001010101100100101101010011110010001110222112122122121111221112111212121121212122121122212221212111212212121221111111111111111111111111", "positions_angstrom": [[2.627, 5.742, 9.859], [4.369, 2.238, 11.622], [4.391, 0.431, 9.715], [3.048, 6.274, 8.429], [5.993, 6.088, 10.009], [3.704, 4.766, 5.964], [3.866, 1.414, 7.475], [4.71, 0.691, 11.263], [9.596, 6.256, 13.757], [5.513, 8.206, 5.35], [7.978, 5.998, 11.939], [8.765, 9.824, 6.282], [5.03, 0.634, 8.291], [2.208, 0.648, 5.526], [2.462, 9.228, 11.641], [9.503, 0.264, 11.805], [5.664, 7.317, 8.982], [8.014, 8.697, 11.384], [8.409, 1.582, 9.838], [8.962, 6.721, 6.473], [7.534, 4.516, 14.255], [8.94, 5.704, 7.753], [10.147, 10.12, 5.438], [2.292, 6.072, 11.369], [7.987, 1.631, 8.269], [7.657, 6.452, 5.503], [0.04, 3.918, 8.91], [5.44, 9.821, 7.4], [5.764, 9.775, 5.793], [8.961, 4.293, 8.55], [3.762, 10.121, 12.005], [6.449, 9.007, 11.303], [0.751, 1.303, 9.17], [3.611, 1.467, 5.874], [2.461, 5.691, 5.361], [8.016, 5.939, 13.57], [8.666, 0.412, 7.472], [8.973, 1.747, 11.366], [1.766, 6.825, 7.608], [0.827, 10.18, 9.103], [6.324, 6.992, 7.547], [8.042, 4.454, 9.86], [3.0, 3.133, 11.748], [6.371, 1.542, 8.342], [6.106, 6.777, 5.941], [10.401, 8.164, 12.014], [8.414, 3.063, 7.62], [5.112, 5.533, 5.538], [1.952, 9.628, 10.157], [1.471, 6.856, 5.999], [6.094, 8.662, 9.754], [9.986, 9.414, 9.651], [4.819, 0.511, 5.198], [0.812, 5.726, 11.777], [8.879, 8.308, 6.878], [3.21, 4.812, 12.189], [3.632, 4.993, 7.585], [3.628, 3.132, 5.552], [1.559, 9.799, 12.888], [10.291, 2.688, 11.21], [9.492, 9.264, 11.198], [6.203, 0.12, 11.552], [1.202, 9.896, 5.944], [1.726, 8.403, 5.464], [7.0, 5.16, 10.883], [1.096, 9.805, 7.548], [4.09, 7.516, 8.628], [7.354, 10.024, 5.465], [6.27, 4.183, 11.904], [2.218, 3.138, 10.336], [0.697, 2.773, 9.879], [10.402, 6.494, 5.732], [3.927, 9.391, 22.315], [9.184, 9.386, 22.328], [5.074, 0.638, 22.749], [0.479, 7.846, 17.27], [1.517, 4.12, 19.113], [0.147, 2.386, 20.931], [7.463, 5.492, 17.046], [5.399, 5.89, 20.93], [5.07, 4.141, 22.745], [-0.025, 5.723, 17.667], [3.923, 5.888, 22.315], [7.93, 2.387, 20.744], [5.309, 7.691, 14.284], [1.265, 0.638, 21.213], [6.332, 3.985, 19.098], [1.302, 2.867, 14.877], [9.316, 7.93, 18.598], [5.575, 6.105, 17.941], [0.15, 9.388, 20.932], [7.925, 5.89, 20.744], [1.662, 9.566, 17.342], [9.466, 1.79, 17.787], [4.088, 4.66, 18.147], [1.259, 7.637, 21.209], [3.084, 0.782, 16.654], [4.504, 2.418, 18.828], [6.876, 7.307, 19.026], [2.633, 0.643, 22.688], [8.019, 9.29, 15.427], [10.327, 7.633, 22.743], [2.502, 5.813, 18.555], [5.069, 7.639, 22.746], [1.995, 4.784, 14.693], [3.249, 0.746, 18.842], [7.888, 0.639, 22.706], [8.671, 5.955, 18.647], [3.924, 2.388, 22.317], [1.726, 2.432, 16.841], [2.672, 5.885, 20.726], [6.235, 1.192, 19.04], [1.261, 4.136, 21.21], [2.678, 9.399, 20.728], [5.4, 7.286, 16.375], [5.405, 9.391, 20.936], [7.713, 2.499, 18.547], [4.095, 7.278, 18.78], [2.63, 4.14, 22.684], [9.181, 2.384, 22.327], [0.144, 5.885, 20.927], [9.091, 4.02, 19.001], [7.884, 7.639, 22.701], [6.515, 4.139, 21.226], [10.326, 4.135, 22.745], [4.528, 2.095, 16.955], [2.677, 2.386, 20.727], [2.17, 6.694, 16.746], [2.63, 7.64, 22.678], [4.327, 9.625, 17.106], [3.143, 9.104, 18.668], [5.998, 9.395, 15.04], [9.179, 5.884, 22.326], [7.216, 9.221, 17.284], [7.883, 4.138, 22.7], [7.933, 9.396, 20.745], [0.134, 3.482, 17.737], [10.331, 0.636, 22.748], [10.021, 3.34, 15.775], [6.519, 0.64, 21.23], [1.534, 7.659, 19.109], [5.404, 2.389, 20.937], [6.514, 7.64, 21.227], [1.041, 7.654, 14.656], [7.845, 8.5, 18.492], [7.579, 4.328, 15.932], [9.631, 9.393, 14.098], [2.732, 7.611, 11.72], [2.156, 2.485, 12.922], [1.704, 0.788, 13.518], [7.234, 7.136, 14.307], [2.178, 6.56, 15.161], [8.616, 0.715, 15.416], [8.05, 2.328, 12.521], [9.342, 7.799, 16.043], [10.274, 6.63, 12.335], [9.662, 0.436, 14.291], [3.081, 5.237, 13.752], [7.551, 2.938, 16.558], [0.292, 1.35, 14.003], [0.492, 8.812, 13.522], [2.619, 0.994, 14.793], [5.628, 8.125, 12.364], [10.077, 7.256, 14.814], [7.194, 3.483, 12.91], [3.604, 6.58, 14.268], [8.879, 2.078, 16.191], [5.68, 8.984, 16.656]]}, "run_times": ["melt and quench of 2 cells with the learned potential PET-MAD, 64 runs (168 atoms): 2,757 to 4,748 s each on 4 vCPUs (AMD EPYC, Intel Xeon).", "r²SCAN relaxation, 128 runs (168 atoms): 110 to 756 s each on 16 vCPUs (AMD EPYC, Intel Xeon).", "HSE06 single point, 4 runs (168 atoms): 396 to 638 s each on 16 vCPUs (AMD EPYC, Intel Xeon)."]}